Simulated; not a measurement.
{"formula": "Fe2TaTe3", "space_group": "P2_1/m", "property": "orbital make-up of the electronic states", "method": {"name": "r²SCAN+rVV10, with Löwdin's projections of the states", "program": "our DFT code", "known_error": "In our tests on 61 crystals, our DFT code and VASP agreed within 0.05 eV on a centre and 1 point on a share nine times in ten, but another choice of orbitals often changes a share by 10 to 60% of itself, and typically moves a centre by 0.1 eV, or by 0.3 for an early metal's d and 0.7 for a metal's p."}, "notes": ["Our DFT code projects the states on free atoms' orbitals, made orthogonal by Löwdin's method, and our own script averages over energy, so counts and shares are approximate.", "A shell's centre is the mean energy of the middle 80% of its filled states, over all its element's atoms, and its marks are the means around their 10% and 90% points. Its count includes its share of the bonds, so a formally empty shell has one too.", "Energies are from the Fermi level, and states are counted down to −12 eV, or −17 for Ta 5d, Te 5s and Te 5p. A shell may have gaps between its marks, so its centre is a mean and needn't be a level. Weight in a distant band can pull a mark far out, and the centre too.", "Densities of states are of both spins, and are converged to about 5%, except beside narrow peaks and in dips. Those at the Fermi level are averaged over about 0.1 eV, so beside a steep edge they take in its tail.", "The rest of the states lies in shells that aren't named, such as most elements' outer s, or in no orbital, as between the atoms. Most metals' empty p shells aren't projected on, so their neighbours' counts and shares take in part of that weight.", "These states are calculated without spin–orbit coupling, which would split Ta 5d and Te 5p.", "The remaining notes are on the crystal's structure and ground state.", "r²SCAN+rVV10 can give a metal moments that are too large, or that the real one lacks, and can choose the wrong order.", "r²SCAN puts the magnetic metals Cr, Fe and Co too low in energy beside many of their compounds, so this crystal's energy above the hull may be too high."], "caution": "The crystal's structure or ground state is in some doubt; see the notes after the results.", "values": {"filled_shells": {"Fe 3d": {"electrons_per_atom": 6.7, "centre_eV": -2.71, "lower_mark_eV": -4.6, "upper_mark_eV": -0.8}, "Ta 5d": {"electrons_per_atom": 4.2, "centre_eV": -2.78, "lower_mark_eV": -7.0, "upper_mark_eV": -0.7}, "Te 5s": {"electrons_per_atom": 1.8, "centre_eV": -11.72, "lower_mark_eV": -12.6, "upper_mark_eV": -7.1}, "Te 5p": {"electrons_per_atom": 4.3, "centre_eV": -3.46, "lower_mark_eV": -5.6, "upper_mark_eV": -1.2}}, "states_at_the_fermi_level_per_eV_per_atom": 0.2, "mean_states_per_eV_per_atom_in_ranges_from_the_fermi_level": {"−1.5 to 0 eV": 0.72, "−0.3 to 0 eV": 0.3, "0 to 0.3 eV": 0.19, "0 to 1.5 eV": 0.57}, "shares_at_the_fermi_level_percent": {"Fe 3d": 52, "Ta 5d": 22, "Te 5p": 19, "Te 5s": 1, "the rest": 6}, "states_at_the_fermi_level_per_eV_per_atom_of_its_element": {"Fe 3d": 0.32, "Ta 5d": 0.27, "Te 5s": 0.003, "Te 5p": 0.077}}, "structure": {"cell": {"a": 7.886, "b": 3.675, "c": 10.382, "beta": 107.92}, "sites": [["Fe", "2e", 0.0353, 0.25, 0.4408], ["Fe", "2e", 0.5908, 0.25, 0.0869], ["Ta", "2e", 0.2351, 0.25, 0.7098], ["Te", "2e", 0.5962, 0.25, 0.834], ["Te", "2e", 0.7116, 0.25, 0.4883], ["Te", "2e", 0.9409, 0.25, 0.173]], "relaxed_in": "r²SCAN+rVV10", "starting_structure": "a guess, made by putting other elements into another crystal's structure, and relaxing or resizing it with learned potentials"}, "ground_state": {"method": "r²SCAN+rVV10", "program": "our DFT code", "energy_above_hull_meV_per_atom": 21, "magnetic_order": "ferrimagnetic", "kind_of_order_is_decided_in_this_method": false}, "notes_on_the_results": {"notes": ["Within 1.5 eV of the Fermi level the density of states, per eV and atom and averaged over about 0.1 eV, is highest (1.03) at the lower end of that range. Within 1.5 eV of the Fermi level it is lowest (0.19) at +0.10 eV.", "The remaining notes are on the crystal's structure and ground state.", "The magnetic order is undecided, since the lowest states are too close to rank with confidence."]}, "run_times": {"this_property": ["Our DFT code, r²SCAN+rVV10 single point with density of states (12 atoms, 200 k-points, 1,134-point k-mesh for the density of states, spin-polarised): 2.2 min on 16 vCPUs (AMD EPYC)."]}}